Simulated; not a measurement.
{"formula": "Ta5Nb3", "space_group": "P4/mmm", "property": "relaxed structure and formation energy", "method": {"name": "r²SCAN", "program": "dft", "known_error": "On alloys and other crystals with few anions or none in our tests, it missed measured formation enthalpies by 0.05 eV per atom and volumes by 1.5% on average. Its competing phases and elements may have used one too. Put on one zero, their energies agreed within 0.13 meV per atom in nine of ten, but about one magnetic run in fifty ended in another state."}, "notes": ["A learned potential took the relaxation's first steps, and DFT finished it. No distortion of lower symmetry was looked for, except any that an order of spins or orbitals brings, so the crystal may be unstable against one.", "The values with spin–orbit coupling rest on a further run, with no atom moved. All the others leave it out.", "The hull is built from a list of measured and predicted phases of these elements, in the same method. Most of those were relaxed by a learned potential and then loosely by DFT, which in a few left the potential's cell as it was.", "In our tests the cohesive energies of 22 transition metals missed by 0.4 eV per atom on average, and a compound carries its elements' errors in proportion.", "The states at the Fermi level are averaged over about 0.1 eV.", "A label such as Ta1 counts that element's sites, in the structure's order.", "The formation energy is relative to bcc Ta and bcc Nb.", "Our list of phases has no other structure of this formula, so none was compared."], "structure": {"cell": {"a": 3.302, "c": 13.238}, "sites": [["Ta", "1a", 0, 0, 0], ["Ta", "2g", 0, 0, 0.2492], ["Ta", "2h", 0.5, 0.5, 0.3758], ["Nb", "1b", 0, 0, 0.5], ["Nb", "2h", 0.5, 0.5, 0.1251]], "relaxed_in": "r²SCAN", "before_relaxation": {"source": "a calculated one from the Alexandria database", "space_group": "P4/mmm", "cell": {"a": 3.312, "c": 13.286}, "sites": [["Ta", "1a", 0, 0, 0], ["Ta", "2g", 0, 0, 0.2493], ["Ta", "2h", 0.5, 0.5, 0.3755], ["Nb", "1b", 0, 0, 0.5], ["Nb", "2h", 0.5, 0.5, 0.125]]}}, "values": {"formation_energy_eV_per_atom": 0.002, "energy_above_hull_meV_per_atom": 9, "cohesive_energy_eV_per_atom": 7.38, "band_gap_eV": 0.0, "states_at_fermi_level_per_eV_per_atom": 1.31, "unenhanced_sommerfeld_coefficient_mJ_per_K2_per_mol_of_atoms": 3.09, "density_g_per_cm3": 13.61, "volume_Å3_per_atom": 18.04, "magnetic_order": "none", "formation_energy_with_spin_orbit_eV_per_atom": 0.0, "band_gap_with_spin_orbit_eV": 0.0, "states_at_fermi_level_with_spin_orbit_per_eV_per_atom": 1.33, "dimensions_of_bonding": 3, "is_polar": false, "nearest_neighbours_Å": {"Ta–Nb": 2.85}, "neighbours": {"Ta1": "8 Nb at 2.86 Å and 6 Ta at 3.30 Å", "Ta2": "5 Nb (4 at 2.85 and 1 at 3.32 Å) and 9 Ta (4 at 2.87 and 5 at 3.30 Å)", "Ta3": "5 Nb (4 at 2.86 and 1 at 3.32 Å) and 9 Ta (4 at 2.87, 1 at 3.29 and 4 at 3.30 Å)", "Nb1": "10 Ta (8 at 2.86 and 2 at 3.32 Å) and 4 Nb at 3.30 Å", "Nb2": "9 Ta (4 at 2.85, 4 at 2.86 and 1 at 3.32 Å) and 5 Nb (4 at 3.30 and 1 at 3.31 Å)"}, "lowest_mixture_of_other_formulas": [{"formula": "Ta2Nb3", "space_group": "C2/m", "share_of_atoms": 0.625, "formation_energy_eV_per_atom": -0.005, "structure_is_by_analogy": true}, {"formula": "Ta", "space_group": "P-42_1m", "share_of_atoms": 0.375, "formation_energy_eV_per_atom": -0.01, "lies_below_the_elements_reference": true, "structure_is_from": "the Materials Project"}], "energy_above_that_mixture_meV_per_atom": 9}, "notes_on_the_results": {"notes": ["The relaxed crystal is itself among the listed phases, one from Alexandria.", "No lower state came from starting with parallel or opposed spins."]}, "run_times": {"relaxation_and_ground_state": ["The learned potential PET-MAD, first guess at the structure, which DFT may not use (8 atoms): 14 s on 4 vCPUs (Intel Xeon).", "r²SCAN single point, 18 runs: from 8 s (8 atoms, 256 k-points, light settings) to 50 s (16 atoms, 128 k-points, spin-polarised, light settings) on 4 vCPUs (AMD EPYC), summing to 5.3 min.", "r²SCAN single point, 2 runs (16 atoms, 128 k-points, spin-polarised, light settings): 18 to 30 s each on 16 vCPUs (AMD EPYC).", "r²SCAN relaxation (8 atoms, 256 k-points, 5 steps): 16 s on 4 vCPUs (AMD EPYC).", "r²SCAN relaxation (8 atoms, 676 k-points, 4 steps): 11 s on 16 vCPUs (AMD EPYC).", "r²SCAN single point with band energies (8 atoms, 288 k-points, bands at 169 k-points): 17 s on 4 vCPUs (AMD EPYC).", "r²SCAN single point with density of states (8 atoms, 144 k-points, 1,152-point k-mesh for the density of states): 15 s on 4 vCPUs (AMD EPYC).", "r²SCAN+SOC single point with density of states (8 atoms, 144 k-points, 1,152-point k-mesh for the density of states): 16 s on 16 vCPUs (AMD EPYC).", "Together these used 45 vCPU-minutes."]}}